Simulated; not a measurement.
{"formula": "MnO2", "space_group": "P4_2/m", "property": "relaxed structure and formation energy", "method": {"name": "r²SCAN+U (U = 1.7 eV on Mn)", "program": "dft", "known_error": "On oxides and halides with a U in our tests, it missed measured formation enthalpies by 0.03 eV per atom and volumes by 1% on average. Its competing phases and elements may have used any of our builds. Put on one zero, their energies agreed within 0.13 meV per atom in nine of ten, but about one magnetic run in fifty ended in another state."}, "notes": ["A learned potential took the relaxation's first steps, and DFT finished it. No distortion of lower symmetry was looked for, except any that an order of spins or orbitals brings, so the crystal may be unstable against one.", "The hull is built from a list of measured and predicted phases of these elements, in the same method. Most of those were relaxed by a learned potential and then loosely by DFT, which in a few left the potential's cell as it was.", "The energies of the metals with a U, and of O₂, F₂ and Cl₂, each have a shift that is fitted to measured formation enthalpies.", "A label such as Mn1 counts that element's sites, in the structure's order.", "The formation energy is relative to Mn's fitted energy and O₂'s fitted energy.", "In our tests on oxides, the gap in r²SCAN with a U missed measured ones by 0.5 eV on average, and was about as often too wide as too narrow.", "r²SCAN+U can choose the wrong magnetic order, or give one to a crystal that really has none."], "structure": {"cell": {"a": 9.344, "c": 2.864}, "sites": [["Mn", "2c", 0, 0.5, 0], ["Mn", "4j", 0.2341, 0.0175, 0], ["O", "4j", 0.0842, 0.1525, 0], ["O", "4j", 0.1121, 0.6703, 0], ["O", "4j", 0.4049, 0.9051, 0]], "relaxed_in": "r²SCAN+U (U = 1.7 eV on Mn)", "before_relaxation": {"source": "a calculated one from the Materials Project", "space_group": "P4_2/m", "cell": {"a": 9.327, "c": 2.856}, "sites": [["Mn", "2c", 0, 0.5, 0], ["Mn", "4j", 0.2347, 0.0183, 0], ["O", "4j", 0.0848, 0.154, 0], ["O", "4j", 0.1134, 0.6693, 0], ["O", "4j", 0.405, 0.905, 0]]}}, "values": {"formation_energy_eV_per_atom": -1.808, "energy_above_hull_meV_per_atom": 27, "band_gap_eV": 2.02, "gap_is_direct": false, "least_direct_gap_eV": 2.15, "density_g_per_cm3": 3.46, "volume_Å3_per_atom": 13.89, "magnetic_order": "antiferromagnetic", "kind_of_order_is_decided_in_this_method": true, "net_moment_μB_per_formula_unit": 0.0, "dimensions_of_bonding": 3, "is_polar": false, "nearest_neighbours_Å": {"Mn–O": 1.88}, "neighbours": {"Mn1": "6 O (4 at 1.90 and 2 at 1.91 Å) [MnO₆ octahedron, angles 82 to 98°]", "Mn2": "6 O (2 at 1.88, 1 at 1.89 and 3 at 1.91 Å) [MnO₆ octahedron, angles 82 to 99°]", "O1": "3 Mn (2 at 1.88 and 1 at 1.89 Å)", "O2": "3 Mn at 1.91 Å", "O3": "3 Mn (2 at 1.90 and 1 at 1.91 Å)"}, "shortest_distances_of_other_pairs_Å": {"Mn–Mn": 2.86}, "lowest_mixture_of_other_formulas": [{"formula": "Mn7O13", "space_group": "P-1", "share_of_atoms": 0.952, "formation_energy_eV_per_atom": -1.853, "structure_is_by_analogy": true}, {"formula": "O2", "share_of_atoms": 0.048}], "energy_above_that_mixture_meV_per_atom": -43}, "measured": ["Measured on MnO2 (β, P42/mnm): band gap 0.26 eV.", "Measured on MnO2 (P42/mnm): band gap 0.26 eV (powder).", "Measured on MnO2 (β): band gap 0.26 eV (thermal gap from intrinsic conduction, intrinsic conductivity vs temperature).", "Measured on MnO2 (pyrolusite, P42/mnm): density 5 g/cm³.", "Measured on MnO2 (pyrolusite, P42/mnm): density 5.234 g/cm³ (X-ray).", "Measured on MnO2 (phase not stated): density 5 g/cm³ (298 K).", "Measured on MnO2 (phase not stated): formation enthalpy -520.1 kJ/mol (298 K).", "Measured on MnO2 (pyrolusite, P42/mnm): formation enthalpy -520 kJ/mol (298 K).", "Measured on MnO2 (β, P42/mnm): formation enthalpy -520 kJ/mol, or -1.796 eV/atom (298.15 K).", "Measured on MnO2 (P42/mnm): volume 9.30 Å³/atom (diffraction).", "Measured on MnO2 (P42/mnm): volume 9.26 Å³/atom (diffraction).", "Measured on MnO2 (P42/mnm): volume 9.25 Å³/atom (diffraction)."], "notes_on_the_results": {"notes": ["Through its 6 O, Mn1 shares edges with 6 Mn. Through its 6 O, Mn2 shares edges with 4 Mn, and corners with 4 Mn (Mn–O–Mn 130°).", "The crystal lies 27 meV per atom above another structure of this formula, a measured one (COD 1514234) in space group P4_2/mnm. That structure has a formation energy of −1.836 eV per atom and 9.3 Å³ per atom, and is listed with 6 atoms in its primitive cell. On its own mesh of k-points, that structure's gap is 0.7 eV in r²SCAN+U (a full calculation may find another magnetic order, and a gap that differs by about 1 eV).", "Occupations of the d shells' natural orbitals, out of 1 for each spin, with U = 1.7 eV on Mn: Mn1, majority 0.99 × 3, 0.52, 0.51 and minority 0.33, 0.32, 0.11 × 2, 0.10; Mn2, majority 0.99 × 3, 0.49, 0.48 and minority 0.33, 0.32, 0.14, 0.13, 0.10.", "The least direct gap lies at a point near k = (0.17, 0.33, 0). Here k is in the reciprocal axes of the conventional cell."]}, "run_times": {"relaxation_and_ground_state": ["The learned potential PET-OMat, first guess at the structure, which DFT may not use (18 atoms): 6 s on 4 vCPUs (AMD EPYC).", "r²SCAN+U single point, 16 runs (18 atoms): from 10 s to 25 s (both of those: 40 k-points, spin-polarised, light settings) on 4 vCPUs (AMD EPYC), summing to 4.5 min.", "r²SCAN+U single point, 6 runs (spin-polarised): from 11 s (36 atoms, 24 k-points, light settings) to 18 s (36 atoms, 36 k-points, light settings) on 16 vCPUs (AMD EPYC), summing to 84 s.", "r²SCAN+U relaxation, 2 runs (18 atoms, spin-polarised, 5 steps): 10 s (32 k-points) and 15 s (40 k-points) on 16 vCPUs (AMD EPYC).", "r²SCAN+U single point with band energies, 3 runs (18 atoms, 144 k-points, spin-polarised): from 15 s (bands at 26 k-points) to 23 s (bands at 92 k-points) on 16 vCPUs (AMD EPYC), summing to 56 s.", "Together these used 63 vCPU-minutes."]}}